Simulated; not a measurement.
{"subject": "Diffusion of one Cu adatom on one layer of pseudomorphic Nb on Mo(110)", "series": ["Adatoms on one layer of pseudomorphic Nb on Mo(110), in which the adatom changes", "Cu adatoms on Mo(110), with a pseudomorphic cap beneath them, in which the cap changes"], "substrate": "The cell has Mo₄₈Nb₁₆ and one adatom, in 10.89 × 10.89 Å at 109°, and is 22.2 Å high. It was cut from the bcc crystal (a = 3.143 Å in r²SCAN+rVV10), with close-packed rows along x, and its lowest 32 atoms are held. The added element's arrangement is a chosen model, begun on the sites that continue the metal's own stacking, and wasn't compared with others, such as mixed, clustered or misfitted ones. The clean slab was relaxed in each semilocal method, also from one random shake, which found nothing lower by over 0.02 eV. No other reconstruction was tried, whatever the real face does.", "method": {"r²SCAN+rVV10": "Plane-wave PAW in the DFT code, with a cutoff of 450 eV (the middle of a smooth one), 3 × 3 k-points centred on Γ, Gaussian smearing of 0.15 eV extrapolated to zero, and a dipole correction. Sites and saddles were run without spin, unless a test of each found a lower magnetic state. Each site and saddle is converged to 0.03 eV/Å on DFT's own forces, and each saddle's DFT curvature along its path is negative or nearly zero, unless a doubt says otherwise. Forces had an SCF tolerance of 1e-6 eV an atom, which is looser than the default. Each energy had the default, and the program's search for lower electronic states.", "PBEsol": "Converged in the same way at its own lattice constant (-0.4%), with a cutoff of 420 eV. Its points began at r²SCAN+rVV10's, and it had no search of its own for other sites or paths.", "RPBE": "Converged in the same way at its own lattice constant (+1.0%), with a cutoff of 420 eV. Its points began at r²SCAN+rVV10's, and it had no search of its own for other sites or paths.", "search": "The learned potential PET-MAD-S v1.6.0 and then PET-OMAD-S v1.0.0, corrected to this case's 10 r²SCAN+rVV10 points, proposed the structures. From 6 unlike places it found 1 site and traced 2 paths between sites, and 2 exchanges with one surface atom, of which DFT followed the lowest if it came within about 0.6 eV of the hops. Every energy here is DFT's, but which sites a saddle joins, and the stability of each point in other directions, rest on that corrected potential. An exchange that DFT didn't follow can still end far below the adatom's lowest site.", "left_out": "The energies have no zero-point or thermal part, and no spin–orbit coupling. The cell is neutral, and the surface has no defects but those named."}, "known_errors": ["No measurement on a strained, capped, alloyed or partly covered metal was compared. Against 87 measured barriers on flat faces, mostly of metals, r²SCAN+rVV10's median error is 26% (0.08 eV), more often too high than too low, which misses our mark of 20%. Between cases that share an adatom or a substrate and differ by over 0.1 eV, it has the right order in 169 of 186 pairs, with a mean error of 47% of the mean difference. The measurements have errors too, and those of different laboratories sometimes differ severalfold. On the 67 that all three have, the median errors are 25% in r²SCAN+rVV10, 26% in PBEsol and 19% in RPBE.", "Against 26 measured adsorption energies of metal atoms, nearly all on metals, r²SCAN+rVV10's median error is 26% (0.53 eV; always guessing the measured median gives 15%), and it binds too strongly in 21. That misses our mark of 10%.", "A harder search from other starts, begun on another potential, was made for 24 random cases of this sort. It changed none of 31 barriers by over 0.03 eV, and 2 more had a value in only one of the searches. Rearranged structures are only met by chance, and it met one over 0.1 eV below the usual search's lowest in 1 of those cases. In one its lowest site was 1.6 eV (20%) higher.", "In 15 random cases on flat metals, two more layers with a finer k-mesh and more vacuum changed barriers by a mean of 0.01 eV (2% of their mean size) and at most 0.03 eV, and adsorption energies by a mean of 0.04 eV (1% or less of their mean size) and at most 0.14 eV. In 1 case the larger cell gave no barrier. In one more the two cells' lowest sites were unlike structures, 2.8 eV apart.", "In 11 random cases on flat metals, a wider cell changed barriers by a mean of 0.01 eV (3% of their mean size) and at most 0.07 eV, and adsorption energies by a mean of 0.04 eV (1% of their mean size) and at most 0.11 eV. In one more the two cells' lowest sites were unlike structures, 1.1 eV apart."], "meanings": "An adsorption energy is from the clean slab and the free atom, and is negative where the atom binds. A barrier for hopping is the highest saddle on the lowest route that was found from the adatom's lowest site to a copy of it, less that site's energy. A structure counts as rearranged, and not as a site, if an atom of the slab has left its place, or if the adatom lies over 2 Å below where it would touch the slab from above (by covalent radii).", "energies_eV": {"barrier for hopping, in the easiest direction": {"r²SCAN+rVV10": 0.251, "PBEsol": 0.264, "RPBE": 0.217}, "adsorption energy": {"r²SCAN+rVV10": -3.812, "PBEsol": -3.781, "RPBE": -3.047}}, "agreement_between_methods": ["The barrier for hopping spans 0.047 eV among these 3 methods, or 19% of their mean size.", "The adsorption energy spans 0.765 eV among these 3 methods, or 22% of their mean size.", "They agree on the sign of each energy that more than one of them gives."], "rates_per_second": {"about": "At 25, 100, 250 and 400 °C, for crossing one copy of that saddle from the site that its barrier counts from, by transition-state theory with no tunnelling or recrossing. Every method takes r²SCAN+rVV10's prefactors, which treat the adatom alone, on a held slab, as a quantum harmonic oscillator. The prefactors haven't been checked against measurements, and an error of 0.1 eV in a barrier changes a rate 49-fold at 25 °C and 5.6-fold at 400 °C.", "hopping, in the easiest direction": {"prefactor": "1.2e12, 1.2e12, 1.2e12, 1.2e12 (from vibrations of 1.2, 3.1 and 5.2 THz at the site, and 2.8 and 5.4 THz across the saddle)", "r²SCAN+rVV10": "7.0e7, 5.0e8, 4.7e9, 1.6e10", "PBEsol": "4.2e7, 3.3e8, 3.5e9, 1.3e10", "RPBE": "2.6e8, 1.4e9, 1.0e10, 2.9e10", "fastest_over_slowest": "6.2, 4.3, 2.8, 2.2"}}, "routes_in_r²SCAN+rVV10": {"barrier for hopping, in the easiest direction": "Routes of this height span the whole plane. On the corrected potential one of them has 1 move, of 2.7 Å, and advances by (-0.9, 2.6) Å."}, "sites_and_saddles_in_r²SCAN+rVV10": {"lowest site": {"place": "a long bridge (the lattice's own site)", "nearest_neighbours_A": "2 Nb at 2.57, 1 Nb at 2.94, 1 Nb at 2.95", "height_over_the_clean_slab's_outermost_atom_A": 2.0, "most_displaced_atom_of_the_slab": "Nb, by 0.05 Å", "adatom's_Bader_charge_e": -0.44, "adatom's_Hirshfeld_moment_muB": 0.0, "change_in_the_work_function_eV": -0.17, "atoms_around_the_adatom_A": "Cu 0.00 0.00 0.00; Nb -0.92 -1.31 -2.01; Nb 0.93 1.31 -2.01; Nb -1.80 1.27 -1.96; Nb 1.80 -1.27 -1.96; Mo 0.00 0.00 -4.27"}, "saddle of the hop": {"energy_over_the_lowest_site_eV": 0.251, "place": "a short bridge", "nearest_neighbours_A": "2 Nb at 2.54", "height_over_the_clean_slab's_outermost_atom_A": 2.09, "most_displaced_atom_of_the_slab": "Nb, by 0.07 Å", "adatom's_Bader_charge_e": -0.41, "adatom's_Hirshfeld_moment_muB": 0.0, "change_in_the_work_function_eV": -0.2, "adatom's_rough_share_of_the_motion_along_the_path": 0.99, "atoms_around_the_adatom_A": "Cu 0.00 0.00 0.00; Nb 1.40 -0.01 -2.12; Nb -1.40 0.01 -2.12; Nb 0.44 2.53 -2.03; Nb -0.44 -2.53 -2.03; Nb -2.29 2.58 -2.06; Nb 2.29 -2.58 -2.06"}}, "clean_surface": {"work_function_eV": {"r²SCAN+rVV10": 4.74, "PBEsol": 4.67, "RPBE": 4.41}, "top_layer's_d_band_centre_from_the_Fermi_level_eV": {"r²SCAN+rVV10": {"Nb": 0.77}}}, "free_atom": {"moment_muB": {"r²SCAN+rVV10": 1.0, "PBEsol": 1.0, "RPBE": 1.0}}, "run_times": ["r²SCAN+rVV10 relaxation of a bulk metal in the DFT code (1 atoms): 9 s on 8 vCPUs (AMD EPYC).", "r²SCAN+rVV10 relaxation of a clean slab (64 atoms): 423 s on 16 vCPUs (AMD EPYC).", "search for sites and paths on the learned potential PET-MAD-S v1.6.0 (65 atoms): 162 s on 8 vCPUs (Intel Xeon).", "r²SCAN+rVV10 single points that steer the search in the DFT code, 2 runs (65 atoms): 63 to 437 s each on 16 vCPUs (Intel Xeon, Intel Xeon 6975P-C).", "search for sites and paths on the learned potential PET-OMAD-S v1.0.0, corrected to the DFT points so far, 2 runs (65 atoms): 143 to 330 s each on 8 vCPUs (AMD EPYC).", "r²SCAN+rVV10 points that settle a minimum, and its search for lower states, in the DFT code (65 atoms): 582 s on 16 vCPUs (AMD EPYC).", "r²SCAN+rVV10 points that settle a saddle, and its search for lower states, in the DFT code (65 atoms): 2,472 s on 16 vCPUs (Intel Xeon).", "r²SCAN+rVV10 single point of a clean slab, with the search for lower states, in the DFT code (64 atoms): 377 s on 16 vCPUs (AMD EPYC).", "r²SCAN+rVV10 states of a free atom in the DFT code (1 atoms): 31 s on 8 vCPUs (AMD EPYC).", "r²SCAN+rVV10 single points for the adatom's vibrations in the DFT code, 2 runs (65 atoms): 207 to 690 s each on 16 vCPUs (AMD EPYC, Intel Xeon).", "PBEsol relaxation of a bulk metal in the DFT code (1 atoms): 7 s on 8 vCPUs (AMD EPYC).", "PBEsol relaxation of a clean slab, 2 runs (64 atoms): 21 to 191 s each on 16 vCPUs (AMD EPYC).", "PBEsol single point of a clean slab, with the search for lower states, in the DFT code (64 atoms): 181 s on 16 vCPUs (AMD EPYC).", "PBEsol states of a free atom in the DFT code (1 atoms): 11 s on 8 vCPUs (AMD EPYC).", "PBEsol points that settle a minimum, and its search for lower states, in the DFT code (65 atoms): 300 s on 16 vCPUs (AMD EPYC).", "PBEsol points that settle a saddle, and its search for lower states, in the DFT code (65 atoms): 546 s on 16 vCPUs (AMD EPYC 9755).", "RPBE relaxation of a bulk metal in the DFT code (1 atoms): 7 s on 8 vCPUs (AMD EPYC).", "RPBE relaxation of a clean slab, 2 runs (64 atoms): 19 to 207 s each on 16 vCPUs (AMD EPYC).", "RPBE single point of a clean slab, with the search for lower states, in the DFT code (64 atoms): 203 s on 16 vCPUs (AMD EPYC).", "RPBE states of a free atom in the DFT code (1 atoms): 11 s on 8 vCPUs (AMD EPYC).", "RPBE points that settle a minimum, and its search for lower states, in the DFT code (65 atoms): 334 s on 16 vCPUs (AMD EPYC).", "RPBE points that settle a saddle, and its search for lower states, in the DFT code (65 atoms): 306 s on 16 vCPUs (AMD EPYC)."]}